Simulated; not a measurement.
{"formula": "HgCdO2", "space_group": "R-3m", "property": "point defect", "of": {"defect": "interstitial O"}, "method": {"name": "r²SCAN supercell at one k-point, searched from several starting structures in PBEsol, corrected for its size, and set against HSE06's band edges", "program": "VASP 6.6.1, with our DFT code for the band edges and the permittivity, and pydefect 0.10.1 for the correction"}, "notes": ["Charges from +2 to −2 were calculated, in a supercell of 48 atoms whose images lie 9.6 Å apart. There, at one mean-value k-point, away from Γ, VASP relaxed 16 defect structures with PBEsol, and then, with r²SCAN, the best at each charge that the defect held. A relaxation stops, often at its first step in the second functional, once it is predicted to gain under 4 meV more in the first or 8 meV in the second, and that gain is counted. One that runs out of steps may have up to 50 meV left. The size correction (after Kumagai and Oba) uses a static permittivity of 7.4 to 10.5 by axis.", "The remaining notes are on the crystal's structure and ground state.", "The gap of an oxide of Zn, Cd, In or tetravalent Sn in r²SCAN is often half the real one."], "caution": "Some of these results are doubtful; see the notes after them.", "values": {"host_band_gap_eV": 1.92, "stable_charges": [0, -1, -2], "further_charges_may_be_stable": true, "transition_levels": [{"charges": "0/-1", "above_valence_band_eV": 1.66, "below_conduction_band_eV": 0.25}, {"charges": "-1/-2", "above_valence_band_eV": 1.89, "below_conduction_band_eV": 0.02}], "formation_energy_with_fermi_level_at_valence_band_top_eV": {"0": 2.44, "-1": 4.1, "-2": 6.0}, "formation_energy_with_fermi_level_in_mid_gap_eV": 2.44, "growth_for_these_energies": {"chemical_potentials_from_elements_at_0_K_eV": {"O": -0.9}, "in_equilibrium_with": ["elemental Hg", "solid CdO from the Materials Project"]}, "unpaired_electrons": {"0": 0, "-1": 1, "-2": 0}}, "structure": {"cell": {"a": 3.49, "c": 18.682}, "sites": [["Hg", "3a", 0, 0, 0], ["Cd", "3b", 0, 0, 0.5], ["O", "6c", 0, 0, 0.1057]], "relaxed_in": "r²SCAN", "starting_structure": "a calculated one from the Materials Project"}, "ground_state": {"method": "r²SCAN", "program": "our DFT code", "energy_above_hull_meV_per_atom": 0, "magnetic_order": "none"}, "notes_on_the_results": {"notes": ["Aligned by the mean electrostatic potential, HSE06's valence-band top lies 0.70 eV below r²SCAN's, and its conduction-band bottom 0.35 eV above r²SCAN's, whose gap is 0.87 eV with the supercell's settings. These values leave out spin–orbit coupling, which widens the ground state's gap by 0.04 eV. Unless it is said below, a deep level stays put while those edges move, so its depth changes by that edge's shift.", "It isn't clear whether one of its orbitals shifts with a band edge from r²SCAN to HSE06, which leaves its donor level (between 1.32 and 1.92 eV below the conduction-band bottom) unsettled.", "At a charge of −2, it has 3 Hg at 2.24 Å and 1 Cd at 2.26 Å. At a charge of −1, with one unpaired electron and 60% of the atoms' spin on one O, it has 3 Hg at 2.20 to 2.37 Å, 1 Cd at 2.36 Å and 1 O at 2.64 Å. At a charge of 0, it has 1 O at 1.50 Å, and one O atom has moved 0.8 Å away from it. At a charge of +1, with one unpaired electron and 40% of the atoms' spin on two O, it has 1 O at 1.45 Å, and one O atom has moved 0.8 Å away from it.", "By these energies the crystal can't form from O₂ at 1000 K and 1 bar (−1.10 eV for O), so the growth that needs the least of that gas is taken, whether or not it is the best. From its element at 0 K, whatever else that would form, it costs 0.90 eV less.", "At a charge of +1 the defect can capture an electron from the conduction-band bottom, which frees 1.32 eV. Its luminescence isn't settled, since its level (+1/0) turns on whether one of its orbitals moves with a band edge, which is in doubt, so these numbers are only for information. The atoms then move, by 1.5 amu^½ Å in mass-weighted distance, and give 0.22 eV to phonons, so the emission peaks at 1.10 eV. Of that relaxation, 0.14 eV is the correction for the cell's size, mostly for the ions' polarisation beyond it. The motion and its forces are only those within the cell. By the forces that set off that motion, the phonons' mean energy is 53 meV, and so the Huang–Rhys factor is 4.1. That makes the band 0.25 eV wide at half its height in the cold, and 0.29 eV at 300 K. The two states' parabolas cross 1.4 eV up, which is the classical barrier to capture without light. Any error in HSE06's gap passes into these energies.", "That near the conduction-band bottom, and at so high a charge, (−1/−2) may not lie in the gap at all, given the error of the correction for the cell's size.", "The energy at a charge of +1 turns on whether one of its orbitals shifts with a band edge from r²SCAN to HSE06, so neither that nor its levels are settled. Whether a charge more positive than 0 is stable isn't known, since that turns on an energy that this method can't give.", "These numbers aren't settled, and are only for information. With the Fermi level at the valence-band top, the formation energy came out at 1.84 eV at a charge of +1. Counted from the valence-band top, the runs put the level (+1/0) at 0.60 eV.", "The level (0/−1) lies inside r²SCAN's own conduction band, and would leave the gap if it moved with that edge to HSE06's. The level (−1/−2) lies inside r²SCAN's own conduction band, and would leave the gap if it moved with that edge to HSE06's. The charge −1 is stable by only 0.12 eV, which is within this method's error, so it may not be stable at all. Each charge's spin was chosen at a k-point that splits degenerate levels, and in PBEsol unless another came close there, so a higher one may be the true one. Only its likeliest places were calculated, so a lower one may have been missed. Only the nearest neighbours are listed, so longer bonds may be left out."], "on_the_method": {"known_error": "This sort of defect wasn't checked systematically, but donors' levels deeper than 0.1 eV were 0.4 eV from measured ones on average, and anion vacancies' 0.6 eV; formation energies were 0.5 eV off for Schottky and Frenkel pairs, nearly all in halides, and a like calculation of neutral oxygen vacancies was 0.8 eV off."}}, "run_times": {"this_property": ["Our DFT code, HSE06 single point (4 atoms, 256 k-points): 15 s on 16 vCPUs (AMD EPYC).", "Our DFT code, r²SCAN single point with band energies (4 atoms, 432 k-points, bands at 4 k-points): 5 s on 4 vCPUs (AMD EPYC).", "Our DFT code, r²SCAN DFPT Γ-point phonons, permittivity and Born charges with their ground state (4 atoms, 432 k-points, 1,372-point k-mesh for the density and further k-points of its own for the field's response): 41 s on 16 vCPUs (AMD EPYC).", "pydefect, finite-size charge corrections, 16 runs: 2 to 3 s each on 4 vCPUs (AMD EPYC), summing to 33 s.", "Its runs, timed or not, include those on the perfect crystal, and any on an element, but not those behind its hull of competing phases."]}}